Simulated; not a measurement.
{"molecule": "Ge2H6", "what": "The cross section and rate for the ionisation of digermane by electrons, with its polarisability, in the gas", "formula": "H6Ge2", "ligands": {"GeH3": "germyl"}, "about": "Each species is calculated as one molecule in vacuum, in its lowest form found. Molecules are chosen to fill series, and some have never been made.", "series": ["The ions of GeH3X, in the gas", "The ions of GeHₙ(GeH3), in the gas"], "method": {"structure": "The lowest form found of the neutral, a singlet, from starts that the learned potential OrbMol-v2 proposed. It was relaxed in ωB97X-D3(BJ), in PySCF.", "cross_section": "The binary-encounter-Bethe (BEB) model of Kim and Rudd (Phys. Rev. A 50, 3954), a formula with no fitted constant, on the binding and kinetic energies of Hartree–Fock orbitals from PySCF 2.15.1. Those are in def2-TZVP. The level with the largest share (95%) of the orbital that ωB97X-D3(BJ)'s ion lacks is moved to ωB97M-V's vertical ionisation energy, as is any that lies above that, and the others keep Hartree–Fock's energies, which are often too deep. The rates depend strongly on those levels, so they're rougher than the peak. It's the total over all the ions that a collision gives, but leaves out excitation followed by autoionisation. Orbitals of like energies are listed together. Atoms beyond Ne have that basis uncontracted, and SBKJC core potentials, after Huo and Kim (Chem. Phys. Lett. 319, 576). Ionisation from those cores is left out.", "on_G₀W₀'s_levels": "The same sum, on ωB97X-D3(BJ)'s orbitals in that basis, with their binding energies from PySCF's G₀W₀ (density-fitted, by analytic continuation), and with no level moved. Each estimates a band of the photoelectron spectrum, without spin–orbit coupling, though beyond about 20 eV a real band often breaks up into satellites. Levels that DFT puts deeper than 40 eV only keep DFT's energies, and are marked so. A level's make-up is Löwdin's, in the free atoms' orbitals.", "dipole_and_polarisability": "ωB97M-V without its VV10 term, in PySCF, with all electrons in x2c-TZVPPall and diffuse functions. The polarisability is the electronic part alone, from the dipole in small static fields."}, "checks_against_measurements": ["On 13 measured peak cross sections of main-group molecules (etchants, CO2 and halides of Si, Ga, Ge and Sn), BEB on Hartree–Fock's levels is off by a mean of 1.54 Å² (20.6%), and it misses the limits that were set beforehand (20% in values, 50% in their differences, and 85% of those with the right sign). Its mean signed error is -9.8%, and its largest is 3.71 Å². Its differences between related molecules are 38% off, and 10 of the 11 that are clearly not zero have the right sign. On those 13, BEB on G₀W₀'s levels is off by 22.7%, and misses the limits too. On 7 more (alcohols, oxides of nitrogen and C2H2), which are too few to judge, the two are off by 12.5% and 20.6%, or 16.1% and 19.5% with a rough value for SiMe4.", "The rates, and the cross sections away from the peak, aren't checked.", "On 240 measured photoelectron bands up to 20 eV, of 50 small closed-shell molecules with no metal (matched in order), G₀W₀ is off by a mean of 0.24 eV (1.6%) and at most 1.0 eV, which passes the limit of 3% that was set beforehand. On 58 measured first bands of closed shells, many with heavy atoms, G₀W₀ is off by a mean of 0.15 eV (1.3%) and at most 0.5 eV, which passes the limit of 3% that was set beforehand. Radicals' aren't checked.", "On 16 measured polarisabilities (of hydrides, halides, three metallocenes and OsO4), ωB97M-V is off by a mean of 0.31 Å³ (3.6%), which passes the limit of 6% that was set beforehand, as do its trends. It had no case like this one, so this counts as unchecked."], "vertical_ionisation_energy_eV": {"ωB97M-V": 10.28, "PBE0-D3(BJ)": 10.22, "r²SCAN-D4": 10.19, "B2GP-PLYP-D3(BJ)": 10.3, "CCSD(T)": 10.38}, "Hartree–Fock_orbitals_[binding_eV,kinetic_eV,electrons]": [[10.7, 12.9, 2, "moved to the ionisation energy"], [12.5, 14.3, 4], [13.3, 12.8, 4], [18.9, 10.0, 2], [21.2, 7.6, 2]], "BEB_cross_section_Å²": {"12 eV": 0.333, "15 eV": 1.77, "20 eV": 4.27, "30 eV": 7.44, "50 eV": 9.25, "70 eV": 9.2, "100 eV": 8.46, "200 eV": 6.16, "500 eV": 3.38, "1000 eV": 1.99}, "its_peak": {"eV": 58, "Å²": 9.33}, "BEB_rate_coefficient_for_Maxwellian_electrons_m³_per_s": {"kT = 2 eV": {"value": 2.5e-16, "with_the_methods'_highest_and_lowest_ionisation_energies": [2.4e-16, 2.6e-16]}, "kT = 3 eV": {"value": 2.2e-15, "with_the_methods'_highest_and_lowest_ionisation_energies": [2.2e-15, 2.3e-15]}, "kT = 5 eV": {"value": 1.5e-14, "with_the_methods'_highest_and_lowest_ionisation_energies": [1.5e-14, 1.5e-14]}, "kT = 10 eV": {"value": 7.4e-14, "with_the_methods'_highest_and_lowest_ionisation_energies": [7.3e-14, 7.5e-14]}}, "on_G₀W₀'s_levels": {"G₀W₀_levels_[binding_eV,kinetic_eV,electrons,make-up]": [[10.5, 12.9, 2, "73% Ge 4p, 21% H 1s"], [12.0, 14.5, 4, "62% H 1s, 36% Ge 4p"], [12.7, 12.8, 4, "52% H 1s, 45% Ge 4p"], [17.5, 10.0, 2, "44% Ge 4s, 44% H 1s"], [19.3, 7.6, 2, "63% Ge 4s, 32% H 1s"]], "BEB_cross_section_Å²": {"12 eV": 0.285, "15 eV": 2.03, "20 eV": 4.72, "30 eV": 8.08, "50 eV": 9.88, "70 eV": 9.77, "100 eV": 8.94, "200 eV": 6.48, "500 eV": 3.53, "1000 eV": 2.08}, "its_peak": {"eV": 56, "Å²": 9.94}, "BEB_rate_coefficient_for_Maxwellian_electrons_m³_per_s": {"kT = 2 eV": 2.7e-16, "kT = 3 eV": 2.4e-15, "kT = 5 eV": 1.6e-14, "kT = 10 eV": 8.1e-14}, "agreement": "Its first level, at 10.46 eV, is 2% above ωB97M-V's vertical ionisation energy without its spin–orbit shift. Its peak is 7% above that on Hartree–Fock's levels, and its rate at kT = 3 eV is 11% above theirs."}, "in_ωB97M-V": {"dipole_moment_D": 0.0, "mean_polarisability_Å³": 10.4}, "atoms_in_ωB97X-D3(BJ)_Å": "Ge 0.000 0.000 0.000; H 0.717 -0.759 -1.124; H -1.403 0.384 -0.488; H -0.143 -0.937 1.206; Ge 1.242 1.965 0.608; H 1.383 2.903 -0.598; H 2.645 1.581 1.094; H 0.526 2.723 1.733", "run_times": ["ωB97X-D3(BJ) relaxations of a neutral species, with its vibrations, and its single points in four functionals and with spin–orbit coupling, and its ions at that structure, its Hartree–Fock orbitals and its dipole in small fields, in PySCF (8 atoms): 232 s on 4 vCPUs (AMD EPYC).", "ωB97X-D3(BJ) single points of a neutral and its cation, with the neutral's Hartree–Fock orbitals and G0W0 levels, in PySCF (8 atoms): 28 s on 4 vCPUs (Intel Xeon)."]}